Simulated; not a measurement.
{"formula": "LaRu3B2", "space_group": "P6/mmm", "property": "electron–phonon coupling and superconductivity", "method": {"name": "Harmonic phonons and their coupling to the electrons by linear response in r²SCAN, without spin–orbit coupling, and then the isotropic Eliashberg equations, with an assumed μ* of 0.13, the conventional value (arXiv:cond-mat/9604124), which we take at the phonons' root mean square energy", "program": "dft", "known_error": "In our tests on 39 superconductors it gave 0.3 to 5.5 times the measured transition temperature, and typically 1.3 times, on 20 its λ was typically 1.5 times the value inferred from experiment, and a few metals that hardly superconduct, or don't, got transitions of up to 12 K."}, "notes": ["The mesh of phonons stands for a supercell 11 Å wide. The electrons' smearing of 0.4 eV, with which the phonons were calculated, can hide a weak charge-density wave. For the sums over the Fermi surface, the phonons and their coupling were interpolated onto a much denser mesh.", "Our own script gets the gap at 0 K, which is Δ and not 2Δ, from the isotropic transition by Mitrović's fit, the coherence length from that gap, and the penetration depth from λ and the plasma energy, as means over directions for a crystal without defects."], "values": {"electron_phonon_coupling_lambda": 0.68, "lambda_by_the_element_that_moves": {"La": 0.24, "Ru": 0.37, "B": 0.08}, "three_lowest_branches_share_of_lambda_percent": 43, "most_strongly_coupled_share_of_the_zone_that_gives_half_of_lambda_percent": 38, "superconducting_temperature_K": 3.4, "superconducting_temperature_at_other_mu_star_K": {"0.10": 4.7, "0.16": 2.4}, "superconducting_temperature_anisotropic_K": 4.3, "superconducting_temperature_by_mcmillans_formula_K": 4.0, "superconducting_temperature_by_allen_and_dynes_formula_K": 4.2, "superconducting_gap_meV": 0.53, "gap_spread_percent": 80, "london_penetration_depth_nm": 56, "coherence_length_nm": 98, "sommerfeld_coefficient_with_phonon_enhancement_mJ_per_K2_per_mol_of_formula_units": 15, "states_of_both_spins_at_fermi_level_per_eV_per_atom": 0.61, "plasma_energy_eV": 4.5, "root_mean_square_fermi_speed_1e6_m_per_s": 0.42, "coupling_weighted_logarithmic_mean_phonon_energy_meV": 14, "coupling_weighted_root_mean_square_phonon_energy_meV": 24, "lambda_times_mean_square_phonon_energy_meV2": 410, "phonon_energy_below_which_half_of_lambda_lies_meV": 15, "highest_phonon_energy_meV": 83}, "structure": {"cell": {"a": 5.582, "c": 3.018}, "sites": [["La", "1a", 0, 0, 0], ["Ru", "3g", 0.5, 0, 0.5], ["B", "2c", "1/3", "2/3", 0]], "relaxed_in": "r²SCAN", "starting_structure": "a measured one from the Crystallography Open Database"}, "ground_state": {"method": "r²SCAN", "program": "dft", "energy_above_hull_meV_per_atom": 50, "magnetic_order": "none"}, "notes_on_the_results": {"notes": ["The anisotropic transition temperature is from equations that let the gap vary over the Fermi surface, and follow the density of states away from the Fermi level. At a quarter of that temperature, the middle 90% of the states at the Fermi level have gaps of 0.34 to 0.82 meV, a spread of 80% of their mean.", "With an eighth of the points on the mesh for the Fermi surface, λ comes out within 1%, and the transition within 0.1 K. The full mesh's density of states is within 3% of the converged one. The phonons' own mesh wasn't refined."]}, "run_times": {"this_property": ["r²SCAN single point, 2 runs (6 atoms): 5 s (128 k-points) and 10 s (1,296 k-points) on 4 vCPUs (AMD EPYC).", "r²SCAN relaxation (6 atoms, 588 k-points, 4 steps): 10 s on 4 vCPUs (AMD EPYC).", "r²SCAN DFPT electron–phonon coupling with its ground state, Boltzmann resistivity and Eliashberg equations (6 atoms, 432 k-points, 16-point q-mesh, 8,192-point fine k- and q-mesh): 7.9 min on 16 vCPUs (AMD EPYC).", "Together these used 2.1 vCPU-hours."]}}